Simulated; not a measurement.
{"formula": "CaAlSn", "space_group": "P6_3/mmc", "property": "relaxed structure and formation energy", "method": {"name": "r²SCAN", "program": "dft", "known_error": "On alloys and other crystals with few anions or none in our tests, it missed measured formation enthalpies by 0.05 eV per atom and volumes by 1.5% on average. Its competing phases and elements may have used any of our builds. Put on one zero, their energies agreed within 0.13 meV per atom in nine of ten, but about one magnetic run in fifty ended in another state."}, "notes": ["A learned potential took the relaxation's first steps, and DFT finished it. No distortion of lower symmetry was looked for, except any that an order of spins or orbitals brings, so the crystal may be unstable against one.", "The values with spin–orbit coupling rest on a further run, with no atom moved. All the others leave it out.", "The hull is built from a list of measured and predicted phases of these elements, in the same method. Most of those were relaxed by a learned potential and then loosely by DFT, which in a few left the potential's cell as it was.", "The states at the Fermi level are averaged over about 0.1 eV.", "A label such as Ca1 counts that element's sites, in the structure's order.", "The formation energy is relative to fcc Ca, fcc Al and grey Sn.", "r²SCAN puts grey tin, the reference for Sn, about 0.1 eV per atom too far below white tin, the metal (against the real difference in Mehl et al., arXiv:2010.07168). So a metal's formation energy can be about 0.1 eV too high for each Sn atom, as our fit to measured intermetallics also finds, with a wide scatter. That changes its energy above the hull only where elemental Sn is a competing phase."], "structure": {"cell": {"a": 4.53, "c": 17.525}, "sites": [["Ca", "2a", 0, 0, 0], ["Ca", "2b", 0, 0, 0.25], ["Al", "4f", "1/3", "2/3", 0.1622], ["Sn", "4f", "1/3", "2/3", 0.6147]], "relaxed_in": "r²SCAN", "before_relaxation": {"source": "a calculated one from the Alexandria database", "space_group": "P6_3/mmc", "cell": {"a": 4.564, "c": 17.343}, "sites": [["Ca", "2a", 0, 0, 0], ["Ca", "2b", 0, 0, 0.25], ["Al", "4f", "1/3", "2/3", 0.1622], ["Sn", "4f", "1/3", "2/3", 0.6137]]}}, "values": {"formation_energy_eV_per_atom": -0.492, "energy_above_hull_meV_per_atom": 11, "cohesive_energy_eV_per_atom": 3.47, "band_gap_eV": 0.0, "states_at_fermi_level_per_eV_per_atom": 0.11, "unenhanced_sommerfeld_coefficient_mJ_per_K2_per_mol_of_atoms": 0.26, "density_g_per_cm3": 3.96, "volume_Å3_per_atom": 25.96, "magnetic_order": "none", "formation_energy_with_spin_orbit_eV_per_atom": -0.493, "band_gap_with_spin_orbit_eV": 0.0, "states_at_fermi_level_with_spin_orbit_per_eV_per_atom": 0.11, "dimensions_of_bonding": 3, "is_polar": false, "nearest_neighbours_Å": {"Al–Sn": 2.74, "Ca–Al": 3.03, "Ca–Sn": 3.3}, "neighbours": {"Ca1": "6 Sn at 3.30 Å [octahedron, angles 87 to 93°]", "Ca2": "6 Al at 3.03 Å and 6 Sn at 3.53 Å", "Al": "3 Sn at 2.74 Å, 3 Ca at 3.03 Å and 1 Al at 3.08 Å", "Sn": "3 Al at 2.74 Å and 6 Ca (3 at 3.30 and 3 at 3.53 Å)"}, "lowest_mixture_of_other_formulas": [{"formula": "Ca3Al2Sn3", "space_group": "Pnma", "share_of_atoms": 0.889, "formation_energy_eV_per_atom": -0.566, "structure_is_by_analogy": true}, {"formula": "Al", "share_of_atoms": 0.111}], "energy_above_that_mixture_meV_per_atom": 11}, "notes_on_the_results": {"notes": ["Learned potentials relaxed some other structures of this formula and put them higher, and DFT didn't calculate them, so one may still be lower. Of those with another symmetry than this one, the nearest is in space group P-6m2, and is estimated to lie about 35 meV per atom higher.", "The relaxed crystal is itself among the listed phases, one built by analogy with a form of CaGaSn.", "No moments survive from a start with parallel spins.", "Its electrons could fill whole bands, but these overlap the next by at least 0.86 eV."]}, "run_times": {"relaxation_and_ground_state": ["The learned potential PET-MAD, first guess at the structure, which DFT may not use (12 atoms): 10 s on 4 vCPUs (AMD EPYC).", "r²SCAN single point, 4 runs (12 atoms): from 11 s (128 k-points, light settings) to 18 s (128 k-points, spin-polarised, light settings) on 4 vCPUs (AMD EPYC), summing to 57 s.", "r²SCAN relaxation (12 atoms, 192 k-points, 4 steps): 8 s on 16 vCPUs (AMD EPYC).", "r²SCAN single point with band energies (12 atoms, 243 k-points, bands at 90 k-points): 11 s on 16 vCPUs (AMD EPYC).", "r²SCAN single point with density of states (12 atoms, 98 k-points, 784-point k-mesh for the density of states): 9 s on 16 vCPUs (AMD EPYC).", "r²SCAN+SOC single point with density of states (12 atoms, 98 k-points, 784-point k-mesh for the density of states): 26 s on 16 vCPUs (AMD EPYC).", "Together these used 19 vCPU-minutes."]}}